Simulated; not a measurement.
{"formula": "SrNiPdAl5", "space_group": "Imm2", "property": "relaxed structure and formation energy", "method": {"name": "r²SCAN", "program": "dft", "known_error": "On alloys and other crystals with few anions or none in our tests, it missed measured formation enthalpies by 0.05 eV per atom and volumes by 1.5% on average. Its competing phases and elements may have used any of our builds. Put on one zero, their energies agreed within 0.13 meV per atom in nine of ten, but about one magnetic run in fifty ended in another state."}, "notes": ["A learned potential took the relaxation's first steps, and DFT finished it. No distortion of lower symmetry was looked for, except any that an order of spins or orbitals brings, so the crystal may be unstable against one.", "The hull is built from a list of measured and predicted phases of these elements, in the same method. Most of those were relaxed by a learned potential and then loosely by DFT, which in a few left the potential's cell as it was.", "In our tests the cohesive energies of 22 transition metals missed by 0.4 eV per atom on average, and a compound carries its elements' errors in proportion.", "The states at the Fermi level are averaged over about 0.1 eV.", "A label such as Al1 counts that element's sites, in the structure's order.", "Our list of phases has no other structure of this formula, so none was compared."], "values": {"formation_energy_eV_per_atom": -0.579, "energy_above_hull_meV_per_atom": 4, "cohesive_energy_eV_per_atom": 4.14, "band_gap_eV": 0.0, "states_at_fermi_level_per_eV_per_atom": 0.3, "unenhanced_sommerfeld_coefficient_mJ_per_K2_per_mol_of_atoms": 0.7, "density_g_per_cm3": 4.43, "volume_Å3_per_atom": 18.15, "magnetic_order": "none", "dimensions_of_bonding": 3, "is_polar": true, "nearest_neighbours_Å": {"Ni–Al": 2.27, "Pd–Al": 2.4, "Sr–Ni": 3.3}, "neighbours": {"Sr": "2 Ni at 3.30 Å, 2 Pd at 3.33 Å, 14 Al at 3.37 to 3.69 Å and 2 Sr at 4.05 Å", "Ni": "7 Al (1 at 2.27, 2 at 2.44 and 4 at 2.52 Å) and 2 Sr at 3.30 Å", "Pd": "7 Al (1 at 2.40, 2 at 2.52 and 4 at 2.59 Å) and 2 Sr at 3.33 Å", "Al1": "1 Ni at 2.27 Å, 1 Pd at 2.40 Å (Ni–Al–Pd 180°), 8 Al (4 at 2.86 and 4 at 2.97 Å) and 2 Sr at 3.62 Å", "Al2": "2 Ni at 2.52 Å, 1 Pd at 2.52 Å, 6 Al at 2.62 to 3.18 Å and 3 Sr (2 at 3.47 and 1 at 3.59 Å)", "Al3": "1 Ni at 2.44 Å, 2 Pd at 2.59 Å, 6 Al (3 at 2.84, 2 at 2.97 and 1 at 3.18 Å) and 3 Sr (2 at 3.37 and 1 at 3.69 Å)"}, "lowest_mixture_of_other_formulas": [{"formula": "SrPd2Al5", "space_group": "Immm", "share_of_atoms": 0.5, "formation_energy_eV_per_atom": -0.655, "structure_is_from": "OQMD"}, {"formula": "Ni2Al3", "space_group": "P-3m1", "share_of_atoms": 0.312, "formation_energy_eV_per_atom": -0.64, "structure_is_from": "the Materials Project"}, {"formula": "SrAl2", "space_group": "Imma", "share_of_atoms": 0.188, "formation_energy_eV_per_atom": -0.3, "structure_is_from": "the Materials Project"}], "energy_above_that_mixture_meV_per_atom": 4}, "structure": {"cell": {"a": 4.046, "b": 7.232, "c": 9.923}, "sites": [["Sr", "2a", 0, 0, 0], ["Ni", "2b", 0, 0.5, 0.2373], ["Pd", "2b", 0, 0.5, 0.7669], ["Al", "2b", 0, 0.5, 0.0087], ["Al", "4d", 0, 0.1814, 0.6635], ["Al", "4d", 0, 0.1962, 0.3435]], "relaxed_in": "r²SCAN", "before_relaxation": {"source": "a calculated one from the Open Quantum Materials Database", "space_group": "Imm2", "cell": {"a": 4.061, "b": 7.29, "c": 9.947}, "sites": [["Sr", "2a", 0, 0, 0], ["Ni", "2b", 0, 0.5, 0.2395], ["Pd", "2b", 0, 0.5, 0.7663], ["Al", "2b", 0, 0.5, 0.0091], ["Al", "4d", 0, 0.1824, 0.6615], ["Al", "4d", 0, 0.1974, 0.3468]]}}, "notes_on_the_results": {"notes": ["The formation energy is relative to fcc Sr (ferromagnetic in r²SCAN, unlike the real metal; the moments lower that metal by about 8 meV per Sr atom), ferromagnetic fcc Ni, fcc Pd (ferromagnetic in r²SCAN, unlike the real metal; the moments lower that metal by about 10 meV per Pd atom) and fcc Al.", "No lower state came from starting with parallel or opposed spins."]}, "run_times": {"relaxation_and_ground_state": ["The learned potential PET-OMat, first guess at the structure, which DFT may not use (8 atoms): 9 s on 4 vCPUs (Intel Xeon).", "r²SCAN single point, 7 runs (8 atoms): from 10 s (288 k-points, light settings) to 25 s (576 k-points) on 4 vCPUs (AMD EPYC), summing to 1.9 min.", "r²SCAN single point, 4 runs (16 atoms, spin-polarised, light settings): from 15 s (144 k-points) to 19 s (150 k-points) on 16 vCPUs (AMD EPYC), summing to 72 s.", "r²SCAN relaxation, 2 runs (8 atoms): 12 s (288 k-points, 6 steps) and 12 s (576 k-points, 3 steps) on 16 vCPUs (AMD EPYC).", "r²SCAN single point with band energies (8 atoms, 288 k-points, bands at 244 k-points): 12 s on 16 vCPUs (AMD EPYC).", "Together these used 37 vCPU-minutes."]}}